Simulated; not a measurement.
{"formula": "Ti2VGa", "space_group": "P4/mmm", "property": "optical response and colour of a metal", "method": {"name": "r²SCAN", "program": "dft", "known_error": "In our tests on 21 metals, its reflectance near 633 nm missed the measured one by 4 percentage points in the median, but by 19 to 28 in copper, TiN and AuAl₂, and in an earlier test by 38 in VN."}, "notes": ["The spectrum is that of independent particles, without local fields or spin–orbit coupling. The free electrons' damping isn't calculated, but taken as 0.1 eV. The transitions between bands are smeared by 0.1 eV, and their lifetimes, which would smooth peaks and dips, are left out.", "A reflectance is a flat surface's at normal incidence, and the colour is that of its mirror reflection in daylight. They and ε are means over polarisations. The film is free-standing and has that mean ε, and the sunlight is AM1.5G. The sphere is far smaller than the wavelength, and a value for a range is a mean over photon energy. The dip is the lowest clear local minimum from 390 to 750 nm, and its place is only rough.", "These are the figures of the magnetic order that is given, and can change much with that order. The plasma energy and colour can be far off if the moments are false.", "The lowest plasmon is taken as the first energy at which ε₁ rises through zero with an ε₂ under 2, or under 5 if that zero is sharp. The strongest peak of energy loss can lie far higher. Over 8 eV ε₁ often grazes zero, so the plasmon can be many eV wide, and another zero could have counted. Its energy hasn't been tested against measurement.", "The remaining notes are on the crystal's structure and ground state.", "r²SCAN can give a metal moments that are too large, or that the real one lacks, and can choose the wrong order."], "values": {"unscreened_plasma_energy_of_free_electrons_eV": 2.77, "least_unscreened_plasma_energy_over_polarisations_eV": 2.5, "polarisation_of_plasmon_and_onset": "across c", "lowest_plasmon_eV": 17.2, "interband_onset_eV": null, "reflectance_percent": {"450 nm": 56, "550 nm": 52, "633 nm": 53, "650 nm": 54}, "permittivity_at_633_nm": {"ε1": 7.5, "ε2": 23}, "dip_in_reflectance": {"wavelength_nm": 510, "reflectance_percent": 50}, "interband_ε2": {"0.5 eV": 45, "0.75 eV": 38, "1 eV": 28, "1.25 eV": 24, "1.5 eV": 22, "2 eV": 23, "3 eV": 20, "5 eV": 8.5}, "colour_CIELAB": {"L*": 77, "a*": 3, "b*": -3, "C*": 4}, "sunlight_absorbed_by_an_opaque_piece_percent": 46, "daylight_through_a_10_nm_film_percent": 19, "width_of_hyperbolic_range_eV": 0.0, "absorption_of_a_small_sphere_in_water_um2_per_um3": {"400 to 700 nm": 10, "700 to 1350 nm": 4.5}, "mean_interband_ε2_from_800_to_2500_nm": 30}, "structure": {"cell": {"a": 3.215, "c": 6.043}, "sites": [["Ti", "2g", 0, 0, 0.247], ["V", "1c", 0.5, 0.5, 0], ["Ga", "1d", 0.5, 0.5, 0.5]], "relaxed_in": "r²SCAN", "starting_structure": "a calculated one from the Alexandria database"}, "ground_state": {"method": "r²SCAN", "program": "dft", "energy_above_hull_meV_per_atom": 25, "magnetic_order": "antiferromagnetic"}, "notes_on_the_results": {"notes": ["The free electrons' plasma energy is 2.77 eV (2.9 across c and 2.5 along c). The plasmon is given for light polarised across c, where the crystal conducts best. That polarisation's ε₁ first rises through zero at 0.49 eV, but with an ε₂ of 48 that is too damped to count as a plasmon. The lowest zero that is sharp, or has little loss, is the plasmon at 17.20 eV.", "For light polarised across c, the ε₂ of the transitions between bands is already over 1 at 0.3 eV, the lowest energy that is looked at, so no onset is given. A clear window, in which it stays under 1 just above the plasmon, is looked for only where the plasmon lies under 5 eV.", "At 633 nm, depending on the polarisation, it reflects 55% across c and 50% along c, a contrast of 5 points.", "The absorption of a small sphere of it in water has no strong, clear peak between 0.5 and 5 eV, but rises to 62 μm² per μm³ by 5 eV. The sphere's plasmon needs ε₁ near −3.5 and a small ε₂.", "From 0.49 eV to 0.86 eV, ε₁ is negative for one polarisation and positive for another, and that is the widest of several such stretches. But to count as hyperbolic it has to be larger in size than ε₂ in both, and no such range is 0.05 eV wide. Within that stretch it comes nearest at 0.61 eV, where ε is 10 + 48i across c and −11 + 45i along c."]}, "run_times": {"this_property": ["r²SCAN single point with independent-particle optics (8 atoms, 1,728 k-points, 121 bands, k·p interpolation between the k-points, spin-polarised): 74 s on 16 vCPUs (AMD EPYC)."]}}